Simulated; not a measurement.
{"formula": "SrYNi2In4", "space_group": "Amm2", "property": "electric field gradients and quadrupole couplings", "method": {"name": "r²SCAN", "program": "our DFT code", "known_error": "In our tests on 74 crystals, 83 quadrupole couplings of various elements lay typically 10% from the measured ones, and within 25% four times in five, though small ones can be far off."}, "notes": ["The gradients are for atoms at rest. Vzz is the tensor's principal value of largest size. A coupling is the size of eQVzz/h, for the isotope's tabulated quadrupole moment Q (Stone, IAEA, INDC(NDS)-0833, 2021). A site's number counts its element's sites in the structure's order.", "Spin–orbit coupling is left out, which can move the gradients at and beside In. In our tests it moved some heavy elements' by next to nothing, and Bi's in Bi₂Se₃ by over half."], "caution": "Some of these results are doubtful; see the notes after them.", "values": {"sites": {"Sr": {"Vzz_1e21_V_per_m2": 3.59, "asymmetry": 0.75, "isotope": "87Sr", "quadrupole_coupling_size_MHz": 26.5, "highest_NQR_line_MHz": 4.21}, "Y": {"Vzz_1e21_V_per_m2": 6.6, "asymmetry": 0.95}, "Ni1": {"Vzz_1e21_V_per_m2": -2.8, "asymmetry": 0.24, "isotope": "61Ni", "quadrupole_coupling_size_MHz": 11.0, "highest_NQR_line_MHz": 5.53}, "Ni2": {"Vzz_1e21_V_per_m2": -2.12, "asymmetry": 0.42, "isotope": "61Ni", "quadrupole_coupling_size_MHz": 8.32, "highest_NQR_line_MHz": 4.28}, "In1": {"Vzz_1e21_V_per_m2": 9.7, "asymmetry": 0.37, "Vzz_axis": "along c", "isotope": "115In", "quadrupole_coupling_size_MHz": 181, "highest_NQR_line_MHz": 29.8}, "In2": {"Vzz_1e21_V_per_m2": 9.42, "asymmetry": 0.03, "Vzz_axis": "along c", "isotope": "115In", "quadrupole_coupling_size_MHz": 176, "highest_NQR_line_MHz": 29.3}}}, "structure": {"cell": {"a": 7.54, "b": 4.331, "c": 10.699}, "sites": [["Sr", "2a", 0, 0, 0], ["Y", "2b", 0.5, 0, 0.1219], ["Ni", "2a", 0, 0, 0.2786], ["Ni", "2b", 0.5, 0, 0.8447], ["In", "4c", 0.2026, 0, 0.7124], ["In", "4c", 0.3069, 0, 0.4087]], "relaxed_in": "r²SCAN", "starting_structure": "a calculated one from the Open Quantum Materials Database"}, "ground_state": {"method": "r²SCAN", "program": "our DFT code", "energy_above_hull_meV_per_atom": 72, "magnetic_order": "none"}, "notes_on_the_results": {"notes": ["By Löwdin's projections, In1's p orbital along the axis of Vzz holds 0.70 electrons, and the two across it 0.81 each on average; In2's p orbital along the axis of Vzz holds 0.72 electrons, and the two across it 0.81 each on average. These counts move charge from anions to cations, so they compare only between sites with like neighbours, and to about 0.03 electron. In our tests an imbalance of under 0.2 electron followed the gradient poorly.", "The gradient at Ni1 and Ni2 is less sure than the known error says. In our repeats of gradients over 0.3 × 10²¹ V/m² that passed our other checks, our DFT code's and VASP's sizes differed by over a quarter at 17 of 48 sites of Ni and 12 of 44 of Ir, against 4% of all others.", "At Sr, Y, Ni1 and Ni2, a coarser mesh of k-points may change the gradient by up to a quarter, or by 0.04 × 10²¹ V/m² where it is small.", "Where the asymmetry is near 1, Vzz's sign and axis say little."]}, "run_times": {"this_property": ["Our DFT code, r²SCAN single point with electric field gradients, 2 runs (8 atoms): 15 s (1,080 k-points) and 29 s (2,240 k-points) on 16 vCPUs (AMD EPYC).", "Our DFT code, r²SCAN single point (8 atoms, 540 k-points): 91 s on 4 vCPUs (Intel Xeon).", "Together these used 18 vCPU-minutes."]}}